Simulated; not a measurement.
{"formula": "Ag2BeGeO4", "space_group": "I-4", "property": "second-order optical susceptibility", "method": {"name": "r²SCAN perturbation theory to third order, for the electrons at low frequency with the ions held", "program": "The DFT code, with our own scripts for the figures over directions", "known_error": "In our tests on CdTe, ZnGeP₂, GaAs and ZnO, whose gaps in r²SCAN are under 1.5 eV, the largest entries were 1.2, 1.2, 1.35 and 3.2 times those measured with infrared light (ZnO's by Zu et al., arXiv:2304.14532), and a smaller entry was far rougher."}, "notes": ["The response has local fields but no excitons, and keeps r²SCAN's own gap, which is about 1.1 eV on its k-mesh, though a mesh can miss the band edges.", "d is half of χ⁽²⁾, in Voigt's notation with x, y and z along a, b and c. Symmetry, and Kleinman's at low frequency, gives the entries that aren't listed, and all change sign in the inverted crystal.", "A powder's d is Kurtz and Perry's root mean square over orientations, which ignores phase matching. The largest d is a size, without its sign.", "The remaining notes are on the crystal's structure and ground state.", "r²SCAN puts Cu's and Ag's filled d levels too high, so such a compound's gap is typically 0.8 to 1.5 eV too narrow, and can close."], "values": {"powder_d_pm_per_V": 11.7, "largest_d_with_pump_and_harmonic_polarised_alike_pm_per_V": 16.0, "light_polarised_for_that_d": "at θ = 55° from z and φ = −38° from x", "d_pm_per_V": {"d14": -13.5, "d31": 3.17}, "refractive_indices_for_light_polarised": {"across c": 2.094, "along c": 2.058}, "miller_ratio_pm_per_V": 0.316}, "structure": {"cell": {"a": 4.955, "c": 7.67}, "sites": [["Ag", "2a", 0, 0, 0], ["Ag", "2c", 0, 0.5, 0.25], ["Be", "2b", 0, 0, 0.5], ["Ge", "2d", 0, 0.5, 0.75], ["O", "8g", 0.134, 0.2408, 0.6194]], "relaxed_in": "r²SCAN", "starting_structure": "a calculated one from the Alexandria database"}, "ground_state": {"method": "r²SCAN", "program": "dft", "energy_above_hull_meV_per_atom": 19, "magnetic_order": "none"}, "notes_on_the_results": {"notes": ["Miller's ratio is the powder's d over the cube of the mean linear susceptibility. The run bounds its own numerical error at 0.01 pm/V in an entry of d."]}, "run_times": {"this_property": ["r²SCAN DFPT Raman tensors and χ⁽²⁾ with their ground state (8 atoms, 5×5×5 k-mesh, 8×8×8 k-mesh for the density and further k-points of its own for the field's response): 2.2 min on 16 vCPUs (AMD EPYC)."]}}